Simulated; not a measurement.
{"formula": "ZnGa2S4", "space_group": "I-4", "property": "point defect", "of": {"defect": "S on Zn's site"}, "method": {"name": "DD-RSH-CAM supercell at one k-point, with the atoms held where r²SCAN left them after a search in PBEsol, and corrected for its size", "program": "VASP 6.6.1, with our DFT code for the band gap and the permittivities, and pydefect 0.10.1 for the correction", "known_error": "This sort of defect wasn't checked systematically, but donors' levels deeper than 0.1 eV were 0.4 eV from measured ones on average, and anion vacancies' 0.2 eV."}, "notes": ["Charges from +4 to −2 were calculated, in a supercell of 56 atoms whose images lie 10.6 Å apart. There, at one mean-value k-point, away from Γ, VASP relaxed 28 defect structures with PBEsol, and then, with r²SCAN, the best at each charge that the defect held. A relaxation stops, often at its first step in the second functional, once it is predicted to gain under 4 meV more in the first or 8 meV in the second, and that gain is counted. One that runs out of steps may have up to 50 meV left. The size correction (after Kumagai and Oba) uses a static permittivity of 8.4 to 8.9 by axis.", "Only the nearest neighbours are listed, so longer bonds may be left out.", "The remaining notes are on the crystal's structure and ground state.", "The gap in r²SCAN is typically 20 to 30% too narrow, by our tests."], "caution": "Some of these results are doubtful; see the notes after them.", "structure": {"cell": {"a": 5.311, "c": 10.399}, "sites": [["Zn", "2a", 0, 0, 0], ["Ga", "2b", 0, 0, 0.5], ["Ga", "2c", 0, 0.5, 0.25], ["S", "8g", 0.241, 0.2503, 0.6301]], "relaxed_in": "r²SCAN", "starting_structure": "a calculated one from the Materials Project"}, "values": {"host_band_gap_eV": 4.16, "stable_charges": null, "transition_levels": [{"charges": "+4/+3", "above_valence_band_eV": 0.07, "below_conduction_band_eV": 4.08}, {"charges": "+3/+1", "above_valence_band_eV": null, "below_conduction_band_eV": null}, {"charges": "+1/0", "above_valence_band_eV": 1.06, "below_conduction_band_eV": 3.1}, {"charges": "0/-2", "above_valence_band_eV": 2.58, "below_conduction_band_eV": 1.57}]}, "ground_state": {"method": "r²SCAN", "program": "our DFT code", "energy_above_hull_meV_per_atom": 0, "magnetic_order": "none"}, "notes_on_the_results": {"notes": ["VASP then ran DD-RSH-CAM on seven of the defect's structures and on the perfect cell, with the atoms held. Those are the states that were stable in r²SCAN or might become so, and the hybrid hasn't tested any other charge. The valence-band top is the perfect cell's highest level, moved by r²SCAN's step from its k-point to the true top, and the gap of 4.2 eV is DD-RSH-CAM's by our DFT code. DD-RSH-CAM's share of exact exchange falls from 100% at short range to 18% at long range, which is the inverse of the crystal's electronic permittivity, and is half way between at 0.4 Å.", "At a charge of +2 it was run only without spin, between two states that have spin. So a lower state there may have been missed, and the level that skips it isn't settled.", "As the Fermi level rises through the gap, the defect's charge seems to go from +4 to +3, then +1, then 0, then −2. (+4/+3) lies 0.07 eV above the valence-band top and 4.08 eV below the conduction-band bottom. (+3/+1) isn't settled, and came out 0.70 eV above the valence-band top and 3.45 eV below the conduction-band bottom. It takes more than one electron at once (negative U), and there the charge +2 lies 0.35 eV higher. (+1/0) lies 1.06 eV above the valence-band top and 3.10 eV below the conduction-band bottom. (0/−2) lies 2.58 eV above the valence-band top and 1.57 eV below the conduction-band bottom. It takes more than one electron at once, but there the charge −1 lies 0.04 eV higher, so near that a negative U isn't shown.", "Counting from the valence-band top, the study from r²SCAN's energies, in HSE06's gap of 3.5 eV, has (+3/+1) at 0.20 eV; (+1/0) at 0.85 eV; (0/−1) at 2.14 eV; (−1/−2) at 2.18 eV. That puts (+3/+1) 3.34 eV, (+1/0) 2.69 eV, (0/−1) 1.40 eV and (−1/−2) 1.36 eV below HSE06's conduction-band bottom.", "At a charge of +4, it has 3 S at 2.10 to 2.14 Å, where Zn had 4 S at 2.34 Å (of which 1 S is now 3.23 Å away), and 2 S atoms have moved 0.7 to 0.8 Å off their sites, and two S have formed a bond of 2.11 Å. At a charge of +3, with one unpaired electron and 81% of the atoms' spin on two S, it has 2 S at 2.05 to 2.10 Å, where Zn had 4 S at 2.34 Å (of which 2 S are now 2.81 to 3.25 Å away), and lies 0.4 Å off the site, and 2 S atoms have moved 0.7 to 0.8 Å off their sites, and two S have formed a bond of 2.10 Å. At a charge of +1, with one unpaired electron and 84% of the atoms' spin on three S, it has 2 S at 2.07 to 2.13 Å, where Zn had 4 S at 2.34 Å (of which 2 S are now 2.85 to 2.92 Å away), and lies 0.5 Å off the site. At a charge of 0, it has 2 S at 2.11 to 2.16 Å, where Zn had 4 S at 2.34 Å (of which 2 S are now 2.74 to 3.24 Å away), and lies 0.9 Å off the site. At a charge of −2, it has 1 S at 2.08 Å and 1 Ga at 2.25 Å, where Zn had 4 S at 2.34 Å (of which 3 S are now 2.79 to 3.35 Å away), and lies 1.5 Å off the site, and one S atom has moved 0.9 Å away from the defect's site.", "At a charge of +2, DD-RSH-CAM leaves a force of 1.0 eV/Å, net of any in the perfect cell, on an atom of a localised state that misses being stable by 0.35 eV, so that state might gain up to some tenths of an eV by relaxing.", "That near the valence-band top, and at so high a charge, (+4/+3) may not lie in the gap at all, given the error of the correction for the cell's size."]}, "run_times": {"this_property": ["Our DFT code, r²SCAN DFPT permittivity and Born charges with their ground state (7 atoms, 5×5×5 k-mesh, further k-points of its own for the field's response): 11 s on 16 vCPUs (AMD EPYC).", "Our DFT code, RPA@r²SCAN dielectric matrix at one q-point with its ground state (7 atoms, 4 k-points, 1,316 empty bands, 150 eV screening cutoff): 50 s on 16 vCPUs (Intel Xeon).", "Our DFT code, DD-RSH-CAM single point (7 atoms, 75 k-points): 25 s on 16 vCPUs (Intel Xeon).", "Our DFT code, DD-RSH-CAM's screened stand-in single point with band energies (7 atoms, 75 k-points, bands at 3 k-points): 61 s on 16 vCPUs (AMD EPYC).", "Our DFT code, r²SCAN single point (7 atoms, 75 k-points): 6 s on 4 vCPUs (AMD EPYC).", "Our DFT code, HSE06 single point with band energies (7 atoms, 75 k-points, bands at 3 k-points): 35 s on 16 vCPUs (AMD EPYC).", "Our DFT code, r²SCAN single point with band energies (7 atoms, 128 k-points, bands at 4 k-points): 7 s on 4 vCPUs (AMD EPYC).", "Our DFT code, r²SCAN DFPT Γ-point phonons, permittivity and Born charges with their ground state (7 atoms, 5×5×5 k-mesh, further k-points of its own for the field's response): 15 s on 16 vCPUs (AMD EPYC).", "pydefect, finite-size charge corrections, 34 runs: 2 to 4 s each on 4 vCPUs, summing to 87 s.", "Its runs, timed or not, include those on the perfect crystal, and the semilocal search for the defect's structures."]}}